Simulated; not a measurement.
{"formula": "NaW2O5(AsO4)", "space_group": "P2_12_12_1", "property": "point defect", "of": {"defect": "interstitial H"}, "method": {"name": "HSE06 supercell at one k-point, with the atoms held where r²SCAN left them after a search in PBEsol, and corrected for its size", "program": "VASP 6.6.1, with our DFT code for the band gap and the permittivities, and pydefect 0.10.1 for the correction"}, "notes": ["Charges from +1 to −1 were calculated, in a supercell of 104 atoms whose images lie 9.8 Å apart. There, at one mean-value k-point, away from Γ, VASP relaxed eleven defect structures with PBEsol, and then, with r²SCAN, the best at each charge that the defect held. A relaxation stops, often at its first step in the second functional, once it is predicted to gain under 4 meV more in the first or 8 meV in the second, and that gain is counted. One that runs out of steps may have up to 50 meV left. The size correction (after Kumagai and Oba) uses a static permittivity of 14 to 114 by axis.", "Only its likeliest places were calculated, so a lower one may have been missed. Only the nearest neighbours are listed, so longer bonds may be left out.", "The remaining notes are on the crystal's structure and ground state.", "The gap in r²SCAN is typically 20 to 30% too narrow, by our tests."], "caution": "Some of these results are doubtful; see the notes after them.", "values": {"host_band_gap_eV": 3.22, "stable_charges": [1, 0], "further_charges_may_be_stable": true, "transition_levels": [{"charges": "+1/0", "above_valence_band_eV": 3.2, "below_conduction_band_eV": 0.02, "kind": "shallow donor"}]}, "structure": {"cell": {"a": 4.91, "b": 8.693, "c": 16.613}, "sites": [["Na", "4a", 0.18, 0.0179, 0.3908], ["W", "4a", 0.1116, 0.1091, 0.6547], ["W", "4a", 0.1389, 0.6178, 0.4567], ["As", "4a", 0.1308, 0.2292, 0.2293], ["O", "4a", 0.0131, 0.2709, 0.1381], ["O", "4a", 0.048, 0.7514, 0.8991], ["O", "4a", 0.1048, 0.649, 0.7457], ["O", "4a", 0.1048, 0.7521, 0.1965], ["O", "4a", 0.1295, 0.4466, 0.8708], ["O", "4a", 0.1356, 0.9726, 0.0822], ["O", "4a", 0.1542, 0.2028, 0.9781], ["O", "4a", 0.2195, 0.4987, 0.0285], ["O", "4a", 0.2206, 0.0453, 0.2437]], "relaxed_in": "r²SCAN", "starting_structure": "a calculated one from the Materials Project"}, "ground_state": {"method": "r²SCAN", "program": "our DFT code", "energy_above_hull_meV_per_atom": 0, "magnetic_order": "none"}, "notes_on_the_results": {"notes": ["VASP then ran HSE06 on two of the defect's structures and on the perfect cell, with the atoms held. Those are the states that were stable in r²SCAN or might become so, and the hybrid hasn't tested any other charge. The valence-band top is the perfect cell's highest level, moved by r²SCAN's step from its k-point to the true top, and the gap of 3.2 eV is HSE06's by our DFT code. These values leave out spin–orbit coupling, which narrows the ground state's gap by 0.02 eV.", "As the Fermi level rises through the gap, the defect's charge goes from +1 to 0. (+1/0) is shallow: no deeper state of its electron was found, and a hydrogen-like model with a calculated band mass of 1.5 free-electron masses binds it by roughly 0.022 eV. No negative state was found to be stable in the gap (but no starting structure put a second electron into the first one's distortion).", "Counting from the valence-band top, the study from r²SCAN's energies, in the same gap, has (+1/0) at 3.15 eV. That study's energy at a charge of 0 isn't plain r²SCAN's, whose self-interaction tends to spread a carrier. The trapped electron's energy is taken from its orbital, as calculated in the same structure without that carrier. Not all of that study's levels are settled.", "At a charge of +1, it has 1 O at 1.03 Å.", "At a charge of 0, HSE06 leaves a force of 2.9 eV/Å, net of any in the perfect cell, on an atom of a localised state that misses being stable by 0.08 eV, so that state might gain up to some tenths of an eV by relaxing.", "A shallow level's depth isn't the hybrid's own, since the model takes its mass and permittivity from the study in r²SCAN. In the study in r²SCAN, one electron traps itself in the perfect crystal by 0.31 eV, which is more than a shallow level here binds it. So it may trap itself beside the defect too, and that level be deeper. In such a compound of W, HSE06's gap may be too wide as well as too narrow, and the levels' depths err with it."], "on_the_method": {"known_error": "This sort of defect wasn't checked systematically, but donors' levels deeper than 0.1 eV were 0.3 eV from measured ones on average, and anion vacancies' 0.5 eV."}}, "run_times": {"this_property": ["Our DFT code, r²SCAN single point (52 atoms, 12 k-points): 44 s on 4 vCPUs (AMD EPYC).", "Our DFT code, HSE06 single point (52 atoms, 18 k-points): 5.4 min on 32 vCPUs (AMD EPYC).", "Our DFT code, r²SCAN single point with band energies (52 atoms, 30 k-points, bands at 4 k-points): 25 s on 16 vCPUs (AMD EPYC).", "Our DFT code, r²SCAN DFPT Γ-point phonons, permittivity and Born charges with their ground state (52 atoms, 30 k-points, further k-points of its own for the field's response): 9.4 min on 16 vCPUs (AMD EPYC).", "pydefect, finite-size charge corrections, 16 runs: 2 to 4 s each on 4 vCPUs, summing to 46 s.", "Its runs, timed or not, include those on the perfect crystal, and the semilocal search for the defect's structures."]}}